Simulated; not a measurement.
{"title": "Selective deposition: MoCl₅ [molybdenum pentachloride] on a layer of the inhibitor SiMe₂(NMe₂)₂ [bis(dimethylamino)dimethylsilane] on bare W(110)", "layer": {"each_molecule_binds_by": "SiMe₂(NMe₂)₂ → SiC₄H₁₂N* + C₂H₆N*", "molecules_in_the_full_cell": 2, "molecules_per_nm2": 1.3, "note": "The layer is taken as given here, whether or not it would form and last at a process's temperature."}, "notation": "A star marks what is bound to the surface, and an inhibitor's group is written as its formula in square brackets.", "series": [{"series": "Selective deposition: MoCl₅ [molybdenum pentachloride] on a layer of SiMe₂(NMe₂)₂ [bis(dimethylamino)dimethylsilane] on each surface", "what_changes": "the surface"}, {"series": "Selective deposition: each precursor on a layer of SiMe₂(NMe₂)₂ [bis(dimethylamino)dimethylsilane] on bare W(110)", "what_changes": "the precursor"}, {"series": "Selective deposition: MoCl₅ [molybdenum pentachloride] on a layer of each inhibitor on bare W(110)", "what_changes": "the inhibitor"}], "method": {"slab": "The slab was cut from the bulk crystal, with 4 atomic layers. The lowest 2 are held at the bulk's places. Its pattern was then repeated in a wider cell. Learned potentials proposed the layer's packing. For this record DFT relaxed all but the 42 held atoms of the slab's 138 (W₈₄Si₂C₁₂H₃₆N₄), in a periodic cell of 12.94 by 12.94 Å at 118° (1.48 nm²) that is 27.5 Å high. Those atoms and that height are the full layer's.", "dft": "Plane-wave PAW DFT, with a cutoff of 510 eV (around which the plane waves fade out), a 2×2 mesh of k-points shifted from Γ by 0.5 and 0.5 of a step, Gaussian smearing of 0.2 eV and a dipole correction. Each gas is one molecule in a box, at the same cutoff. Structures were converged on r²SCAN+rVV10's own forces, to 0.05 eV/Å, or at worst 0.1, unless a doubt says otherwise, by our optimiser, in which a learned potential only chooses the next point. Each energy is then a single point with a search for lower electronic states, magnetic ones included. The values in optB88-vdW and rev-vdW-DF2 are such single points on r²SCAN+rVV10's structures, and not those methods' own minima or saddles.", "search": "The structures were proposed by the potential PET-MAD (PET-MAD-S 1.6, learned from r²SCAN without spin), with D3(BJ) added. For binding, the whole precursor was dropped on the layer from up to 32 starts, and the lowest were briefly annealed with the layer. A reaction's own start counts as bound too, unless the potential's way in to it has a hump that would hinder it. A lower start behind such a hump is noted, or listed as a reaction if it binds by over 1.8 eV. Each search's energies count from the lowest, in DFT, of a few forms of the layer alone, among them any lower one that it had itself made. These reactions were searched, unless a note says otherwise: the sort that is fastest on the clean face and up to two others, at the roomiest places that the layer leaves, and the likeliest of a few sorts of attack on the inhibitor. For each, the precursor was lowered into the layer from up to 32 starts, held with its bonds half made, and annealed. The lowest structures were climbed to saddles, or scanned along those bonds. Where the top was low, the precursor was also drawn back out by stages, to look for a higher point on its way in. DFT then converged the best path's top and its products, but didn't follow the path between them. A saddle has a negative curvature in DFT along the reacting bonds, and may have soft unstable motions besides. Where none was reached, the top is a structure that springs held, without the springs' energy, which can lie above or below the true saddle. Where the way in has a top too, the values are for the one whose free energy at 500 K is estimated to be higher, and each rate takes whichever is higher by its own method and temperature. A second learned potential also annealed some of the best structures, and its structure is used where DFT found that clearly lower. A lower pose or path, or another reaction altogether, may exist.", "states": "All of these are r²SCAN+rVV10's, unless a key names another method. An atom's number is its place in the cell, and a bonded neighbour is any atom within about 1.3 times the sum of the covalent radii, which at a saddle can be a mere contact. Energies count from the surface before the step, with any arriving gas far away. Atoms' moments are Hirshfeld's. The dipole is the whole cell's, and is positive where its positive end is on top. The room above a site is the mean distance to the inhibitors' nearest heavy atom from points 1.5, 3 and 4.5 Å above it, each counted up to 6 Å. Positions are those of the precursor and the atoms that hold it, with the vacuum along +z.", "rates": "Rates are by transition-state theory, from each named method's energies on r²SCAN+rVV10's structures, with a value for each temperature. The spread is the range of the methods' logarithms. rev-vdW-DF2 and optB88-vdW are close kin, so their agreement shows little. Gases are ideal, with their translation, rigid rotation, symmetry number and spin. Vibrations from the clean face are r²SCAN+rVV10's harmonic ones for the same sort of state without the inhibitor, so they leave out any entropy that crowding takes. Estimated vibrations come from a rule of ours, which turns a gas's rigid motions into soft vibrations and is fitted to calculated ones, so their prefactors are only typical ones. On 919 calculated states, most of them outside that fit, it misses the free energy's thermal part by 12% on average (about 13-fold in a rate at 280 °C), and by far more with bulky ligands, so it's shifted to match a like calculated state where there is one. Every site is taken to cover 0.2 nm², to match the calculated one, to ignore its neighbours and to trap each molecule that strikes it while it's empty. Desorption follows from that by detailed balance. “At once” marks a constant over kT/h, about 10¹³ s⁻¹, where this theory fails and no spread is given. A reaction's rate is how fast an unreacted site is converted for good, if that were its only reaction. A product can fall back until its by-product leaves, or until a further step uses it up, which is assumed to take a second. Only the time that a site spends unreacted is counted, so a rate can exceed that step's. A reaction with no barrier, whose product lies below the bound molecule, is taken straight from the gas, with no wait as that molecule, so its rate is an upper limit. The rate includes the wait for a molecule, so it can't exceed the collisions, and methods that all reach that limit may still differ on the barrier. Tunnelling, other conformers and a weakly bound molecule's free gliding are left out, so the spread isn't the whole error. These are single steps on an ideal face, and not rates of growth."}, "known_errors": ["This method's transition states missed our check against measurements: r²SCAN+rVV10 put 18 of 19, mostly of small molecules on silicon and metals, lower against the gas than experiments do, and was off by 0.38 eV on average (76% of their mean size, or 3.7 decades in a rate at 250 °C), and rev-vdW-DF2 by 0.30 eV (59%). A second check judged r²SCAN+rVV10's mean errors by pass marks that we fixed beforehand. Its measurements are mostly of small molecules, and its desorptions mostly of weakly bound ones, near 200 K. The 55 free-energy barriers to desorption from metals were 22% off, mostly too high, which passes, but is no better than guessing one value for all (rev-vdW-DF2 was 30% off, mostly too low, and misses). Without Au and Ag r²SCAN+rVV10's error is 32%, which would miss. The 31 on bare oxides and graphite were 18% off, which passes (rev-vdW-DF2 was 29% off, and misses). The 20 prefactors of desorption were 1.5 decades off, mostly too high, which only just passes, but is no better than guessing one value for all. The 16 free-energy barriers to a first reaction on metals were 26% off, mostly too low, which misses (rev-vdW-DF2 was 26% off, mostly too low, and misses). The 14 free-energy barriers to a layer's decomposition on metals were 51% off, mostly too high, which misses, and is no better than guessing one value for all (rev-vdW-DF2 was 50% off, and misses). The worst was four times too high, in a perfect layer that left its fragments no free site, and 3 more layers gave no value. The 10 chances that a precursor reacts at a collision were 4.2 decades off, too high in 8, which misses, and is no better than guessing one value for all (rev-vdW-DF2 was 4.0 decades off, too high in 8, and misses). About half of those references are our estimates from the dose that saturates a face, whereas the calculation is for its best site. The 12 chances that H₂ or CH₄ reacts at a collision with a metal were 1.6 decades off, too high in 12, which passes (rev-vdW-DF2 was 1.0 decades off, too high in 10, and passes). The 43 full layers' densities were 27% off, which misses. On metals the outcome was right for 42 of 43 molecules that react on heating, and 18 of 27 that leave whole, which misses. Another 5 of its slowest cases hadn't ended. No rate was checked for a precursor of Mo, Ru or Hf, on a native oxide, or for any precursor on a layer.", "The layer is one packing in a small periodic cell, on an ideal slab, and a missing molecule repeats in every cell. A real layer has a range of gaps, and boundaries and dirt, and can spread aside to make room. A co-reactant can also change it, as by hydrolysing a silane's remaining ligands. So these numbers don't say whether a real film grows. No barrier in a layer has been checked against a measurement.", "Forty cases on layers were searched again, from another seed and with twice the effort. In r²SCAN+rVV10, 76 bound states moved by 0.06 eV on average (5% of the binding), and three were lower by 0.2 to 0.9 eV. 126 reactions' tops moved by 0.15 eV (13% of their mean distance from the gas's level): 12 were lower by 0.2 to 1.3 eV, and 14 higher by 0.2 to 1.0. So the fastest rate at 250 °C moved over a hundredfold on 17 of 75 faces. Both searches share their potentials and their rules for sites, and can miss the same path.", "Outside the rates, energies are electronic ones, extrapolated to no smearing, with no zero-point, thermal or entropy terms and no spin–orbit coupling. They hold for this slab and coverage, and the slab's size wasn't varied for this case.", "These are calculated steps on ideal slabs, and no forecast of whether or where a film grows, even where the methods agree. A rule that we built on such steps called 22 of 50 published cases of selective deposition rightly (44%), where always saying “no selectivity” gets 25."], "on_the_full_layer": {"the_layer_alone": {"room_above_the_roomiest_site_Å": 2.9, "work_function_eV": 3.09, "dipole_e_Å": 1.61}, "binding": {"doubts": ["Some of these results are doubtful; see the notes after them."], "value": {"quantity": "adsorption energy of the whole precursor, which is negative where it binds", "eV": {"r²SCAN+rVV10": -2.11, "optB88-vdW": -1.85, "rev-vdW-DF2": -1.63}, "agreement": "The slab's 3 methods with dispersion agree on the sign, and span 0.48 eV, or 23% of r²SCAN+rVV10's value."}, "held_by": "the charge that it has traded with the surface, with no bond or hydrogen bond, going by distances", "shortest_distances_Å": {"its Cl to an inhibitor's H": 2.54}, "height_of_its_Mo_above_the_undisturbed_layer's_highest_heavy_atom_Å": 2.5, "bader_charge_of_the_bound_molecule_e": -0.88, "notes_on_the_results": {"doubts": ["The bound precursor is partly or wholly an ion, with no bond to the face or the layer. Such ions repel, so this binding holds only for about one to a cell, and doesn't show that they would fill the sites. No hybrid checked that transfer of charge, which semilocal functionals tend to overstate."]}}, "reactions": [{"sort": "scission of its Mo–Cl bond", "equation": "MoCl₅ → MoCl₄* + Cl*", "outcome": "DFT converged a saddle. That top lies below the bound precursor, so no barrier from there was found.", "doubts": ["Some of these results are doubtful; see the notes after them."], "values": [{"quantity": "energy of the saddle, from the layer and the gas apart", "eV": {"r²SCAN+rVV10": -4.11, "optB88-vdW": -3.39, "rev-vdW-DF2": -3.54}, "agreement": "The slab's 3 methods with dispersion agree on the sign, and span 0.72 eV, or 18% of r²SCAN+rVV10's value."}, {"quantity": "that top less the same reaction's on the clean face, each from its own reactants apart, in its own cell and at its own best site, which needn't be the same one", "eV": {"r²SCAN+rVV10": 2.65, "optB88-vdW": 2.61, "rev-vdW-DF2": 2.6}, "agreement": "The slab's 3 methods with dispersion agree on the sign, and span 0.05 eV, or 2% of r²SCAN+rVV10's value."}, {"quantity": "reaction energy with all the products on the surface, from the layer and the gas apart", "eV": {"r²SCAN+rVV10": -4.24, "optB88-vdW": -3.45, "rev-vdW-DF2": -3.63}, "agreement": "The slab's 3 methods with dispersion agree on the sign, and span 0.79 eV, or 19% of r²SCAN+rVV10's value."}], "states": [{"state": "the reaction's top", "energy_eV": -4.11, "lengths_Å": {"Mo139–Cl142": 3.07, "Mo139–W79": 2.91, "Cl142–W80": 3.29}, "height_of_its_Mo_above_the_undisturbed_layer's_highest_heavy_atom_Å": -1.5, "bonded_neighbours_Å": {"W79": "Cl141 2.50, 10 W at 2.69 to 3.22, Mo139 2.91", "W80": "Mo139 2.56, Cl144 2.60, 10 W at 2.65 to 3.15", "Mo139": "Cl141 2.38, Cl140 2.40, Cl143 2.49, Cl144 2.67, W80 2.56, W75 2.63, W79 2.91", "Cl142": "W76 2.52, W81 2.59"}, "bader_charges_e": {"W79": 0.22, "W80": 0.18, "Mo139": 0.97, "Cl142": -0.65}, "moments_muB": {"cell": 0.38, "W79": -0.02, "W80": -0.04, "Mo139": 0.44, "Cl142": 0.0}, "work_function_eV": 3.97, "dipole_e_Å": 0.89}, {"state": "the products on the surface", "energy_eV": -4.24, "lengths_Å": {"Mo139–Cl142": 3.86, "Mo139–W79": 2.61, "Cl142–W80": 3.5}, "height_of_its_Mo_above_the_undisturbed_layer's_highest_heavy_atom_Å": -1.7, "bonded_neighbours_Å": {"W79": "Cl141 2.58, Mo139 2.61, 10 W at 2.65 to 3.25", "W80": "Mo139 2.58, Cl144 2.63, 10 W at 2.67 to 3.15", "Mo139": "Cl140 2.38, Cl143 2.43, Cl141 2.52, Cl144 2.63, W80 2.58, W79 2.61, W75 2.64", "Cl142": "W76 2.51, W81 2.54"}, "bader_charges_e": {"W79": 0.13, "W80": 0.2, "Mo139": 0.83, "Cl142": -0.65}, "work_function_eV": 3.87, "dipole_e_Å": 0.97}], "positions_Å": {"the reaction's top": "W70 4.56 7.60 12.63; W71 1.87 9.26 12.71; W75 4.48 10.39 12.66; W76 4.28 13.07 12.64; W79 7.14 8.64 12.71; W80 6.98 11.44 12.60; W81 6.74 14.21 12.64; W83 9.62 9.82 12.58; W84 9.48 12.61 12.61; Mo139 6.07 10.41 14.76; Cl140 5.89 11.03 17.07; Cl141 7.12 8.32 15.19; Cl142 5.53 13.43 14.79; Cl143 3.96 9.08 14.74; Cl144 8.61 11.20 14.61"}, "notes_on_the_results": {"doubts": ["Its saddle wasn't followed down to the reactants and the products.", "The search moved inhibitors by up to 3.6 Å across the face, and the energies include that. No barrier to those moves was calculated, so the layer may block more than this shows."]}}, {"sort": "the reaction of a pose as DFT relaxed it", "equation": "MoCl₅ → its products* (Mo–Cl parted)", "outcome": "A pose that the learned potential had reached from the gas, with springs keeping the precursor whole, reacted as DFT relaxed it. No barrier before that pose was searched for.", "doubts": ["Some of these results are doubtful; see the notes after them."], "values": [{"quantity": "reaction energy with all the products on the surface, from the layer and the gas apart", "eV": {"r²SCAN+rVV10": -2.83, "optB88-vdW": -2.39, "rev-vdW-DF2": -2.21}, "agreement": "The slab's 3 methods with dispersion agree on the sign, and span 0.62 eV, or 22% of r²SCAN+rVV10's value."}], "states": [{"state": "the products on the surface", "energy_eV": -2.83, "height_of_its_Mo_above_the_undisturbed_layer's_highest_heavy_atom_Å": 2.5, "bonded_neighbours_Å": {"Mo139": "Cl141 2.27, Cl144 2.30, Cl140 2.30, Cl143 2.31"}, "bader_charges_e": {"Mo139": 1.7}, "moments_muB": {"cell": 2.59, "Mo139": 2.08}, "work_function_eV": 4.6, "dipole_e_Å": 0.37}], "notes_on_the_results": {"doubts": ["Its product has a MoCl₄ with no bond to the face or the layer. Whether that would stay wasn't calculated."]}}], "not_searched": ["No further reaction was searched, since in the learned potential the precursor reacts freely with the face itself."], "rates": {"celsius": [250, 400, 550], "gas_pressure_Pa": 10, "log10_collisions_with_a_site_per_second": [4.1, 4.1, 4.0], "the_whole_molecule": {"vibrations": "estimated", "entropy_of_adsorption_J_per_mol_K_at_400_C_and_1_bar": -172, "desorption": {"log10_prefactor_per_second_at_400_C": 16.8, "arrhenius_activation_energy_eV_at_400_C": {"r²SCAN+rVV10": 1.96, "rev-vdW-DF2": 1.49, "optB88-vdW": 1.7}, "log10_rate_constant_per_second": {"r²SCAN+rVV10": [-2.1, 2.2, 4.8], "rev-vdW-DF2": [2.5, 5.7, 7.7], "optB88-vdW": [0.4, 4.1, 6.4], "spread": [4.6, 3.5, 2.9]}}, "log10_share_of_sites_taken_if_it_did_not_react": {"r²SCAN+rVV10": [0.0, 0.0, -0.8], "rev-vdW-DF2": [0.0, -1.6, -3.7], "optB88-vdW": [0.0, -0.3, -2.4], "spread": [0.0, 1.6, 2.9]}}, "reactions": [{"equation": "MoCl₅ → MoCl₄* + Cl*", "vibrations": "from the clean face and estimated", "over_its_transition_state_from_the_bound_molecule": {"log10_rate_constant_per_second": {"r²SCAN+rVV10": ["at once", "at once", "at once"], "rev-vdW-DF2": ["at once", "at once", "at once"], "optB88-vdW": ["at once", "at once", "at once"]}}, "log10_reverse_rate_constant_per_second": {"r²SCAN+rVV10": [11.0, 11.3, 11.5], "rev-vdW-DF2": [11.4, 11.6, 11.7], "optB88-vdW": [11.6, 11.7, 11.8], "spread": [0.6, 0.4, 0.3]}, "log10_chance_that_a_colliding_molecule_reacts_before_it_leaves": {"r²SCAN+rVV10": [0.0, 0.0, 0.0], "rev-vdW-DF2": [0.0, 0.0, 0.0], "optB88-vdW": [0.0, 0.0, 0.0], "spread": [0.0, 0.0, 0.0]}, "log10_rate_per_site_per_second_if_it_were_the_only_reaction": {"r²SCAN+rVV10": [4.1, 4.1, 4.0], "rev-vdW-DF2": [4.1, 4.1, 4.0], "optB88-vdW": [4.1, 4.1, 4.0], "spread": [0.0, 0.0, 0.0]}}, {"equation": "MoCl₅ → its products* (Mo–Cl parted)", "note": "No barrier was found on the path to its product. By r²SCAN+rVV10 at 550 °C its product mostly falls back, so its rate rests on the assumed further step, and would be higher if that is quicker.", "vibrations": "estimated", "log10_rate_per_site_per_second_if_it_were_the_only_reaction": {"r²SCAN+rVV10": [4.1, 4.1, 2.8], "rev-vdW-DF2": [4.1, 1.9, -1.0], "optB88-vdW": [4.1, 3.2, 0.1], "spread": [0.0, 2.2, 3.8]}}]}}, "on_the_layer_with_one_molecule_missing": {"the_layer_alone": {"room_above_the_roomiest_site_Å": 4.9, "work_function_eV": 3.68, "dipole_e_Å": 1.12}, "binding": {"value": {"quantity": "adsorption energy of the whole precursor, which is negative where it binds", "eV": {"r²SCAN+rVV10": -6.62, "optB88-vdW": -5.98, "rev-vdW-DF2": -6.08}, "agreement": "The slab's 3 methods with dispersion agree on the sign, and span 0.64 eV, or 10% of r²SCAN+rVV10's value."}, "held_by": "bonding of its Mo to the face's W and bonding of its Cl to the face's W", "shortest_distances_Å": {"its Mo to the face's W": 2.61}, "height_of_its_Mo_above_the_undisturbed_layer's_highest_heavy_atom_Å": -1.4, "bader_charge_of_the_bound_molecule_e": -2.07}, "reactions": [{"sort": "scission of its Mo–Cl bond", "equation": "MoCl₅ → MoCl₄* + Cl*"}, {"sort": "the reaction of a pose as DFT relaxed it", "equation": "MoCl₅ → its products* (Mo–Cl parted)", "outcome": "A pose that the learned potential had reached from the gas, with springs keeping the precursor whole, reacted as DFT relaxed it. No barrier before that pose was searched for.", "values": [{"quantity": "reaction energy with all the products on the surface, from the layer and the gas apart", "eV": {"r²SCAN+rVV10": -7.1, "optB88-vdW": -6.41, "rev-vdW-DF2": -6.48}, "agreement": "The slab's 3 methods with dispersion agree on the sign, and span 0.69 eV, or 10% of r²SCAN+rVV10's value."}], "states": [{"state": "the products on the surface", "energy_eV": -7.1, "height_of_its_Mo_above_the_undisturbed_layer's_highest_heavy_atom_Å": -1.3, "bonded_neighbours_Å": {"Mo112": "Cl113 2.38, Cl114 2.39, Cl116 2.42, Cl117 2.43, W64 2.60, W82 2.90, W65 3.06, W81 3.14"}, "bader_charges_e": {"Mo112": 1.14}, "moments_muB": {"cell": 0.89, "Mo112": 0.89}, "work_function_eV": 4.35, "dipole_e_Å": 0.58}], "positions_Å": {"the products on the surface": "W64 2.34 3.82 12.66; W65 2.14 6.53 12.75; W68 5.01 2.20 12.61; W81 -0.18 2.76 12.77; W82 -0.43 5.50 12.74; W84 2.50 1.03 12.64; Mo112 1.25 4.55 14.91; Cl113 2.00 4.14 17.13; Cl114 -0.71 5.90 15.16; Cl115 3.35 2.29 14.59; Cl116 -0.13 2.60 15.22; Cl117 2.52 6.61 15.16"}}], "not_searched": ["No further reaction was searched, since in the learned potential the precursor reacts freely with the face itself."], "note_on_the_rates": "The bound precursor hardly leaves at these temperatures, so its metal is taken up however slowly it then reacts.", "rates": {"celsius": [250, 400, 550], "gas_pressure_Pa": 10, "log10_collisions_with_a_site_per_second": [4.1, 4.1, 4.0], "the_whole_molecule": {"vibrations": "estimated", "entropy_of_adsorption_J_per_mol_K_at_400_C_and_1_bar": -207, "desorption": {"log10_prefactor_per_second_at_400_C": 18.7, "arrhenius_activation_energy_eV_at_400_C": {"r²SCAN+rVV10": 6.54, "rev-vdW-DF2": 6.0, "optB88-vdW": 5.9}, "log10_rate_constant_per_second": {"r²SCAN+rVV10": [-44.3, -30.3, -21.4], "rev-vdW-DF2": [-39.1, -26.2, -18.1], "optB88-vdW": [-38.2, -25.5, -17.5], "spread": [6.1, 4.8, 3.9]}}, "log10_share_of_sites_taken_if_it_did_not_react": {"r²SCAN+rVV10": [0.0, 0.0, 0.0], "rev-vdW-DF2": [0.0, 0.0, 0.0], "optB88-vdW": [0.0, 0.0, 0.0], "spread": [0.0, 0.0, 0.0]}}, "reactions": [{"equation": "MoCl₅ → MoCl₄* + Cl*"}, {"equation": "MoCl₅ → its products* (Mo–Cl parted)", "note": "No barrier was found on the path to its product, so its rate is an upper limit.", "vibrations": "estimated", "log10_chance_that_a_colliding_molecule_reacts_before_it_leaves": {"r²SCAN+rVV10": [0.0, 0.0, 0.0], "rev-vdW-DF2": [0.0, 0.0, 0.0], "optB88-vdW": [0.0, 0.0, 0.0], "spread": [0.0, 0.0, 0.0]}, "log10_rate_per_site_per_second_if_it_were_the_only_reaction": {"r²SCAN+rVV10": [4.1, 4.1, 4.0], "rev-vdW-DF2": [4.1, 4.1, 4.0], "optB88-vdW": [4.1, 4.1, 4.0], "spread": [0.0, 0.0, 0.0]}}]}}, "run_times": ["annealing of the layer with the learned potential PET-MAD and D3(BJ), 2 runs (111 to 138 atoms): 245 to 352 s each on 16 vCPUs (AMD EPYC).", "search for the precursor's poses on the layer with the learned potential PET-MAD and D3(BJ), 2 runs (117 to 144 atoms): 558 to 797 s each on 16 vCPUs (AMD EPYC).", "search for the precursor's reaction in the layer with the learned potential PET-MAD and D3(BJ), 2 runs (117 to 144 atoms): 1,968 to 3,741 s each on 16 vCPUs (AMD EPYC).", "r²SCAN+rVV10 relaxation of a molecule in the DFT code, with the learned potential PET-MAD choosing the steps (6 atoms): 102 s on 8 vCPUs (AMD EPYC).", "r²SCAN+rVV10 single point of a molecule in the DFT code, with a search for lower electronic states (6 atoms): 49 s on 8 vCPUs (AMD EPYC).", "r²SCAN+rVV10 relaxation, with the learned potential PET-MAD choosing the steps, 6 runs (117 to 144 atoms): 376 to 992 s each on 32 vCPUs (AMD EPYC, Intel Xeon).", "anneals by molecular dynamics, and relaxations with a learned potential, and not DFT, 4 runs (117 to 144 atoms): 49 to 149 s each on one shared H100.", "r²SCAN+rVV10 single point, with a search for lower electronic states, 8 runs (117 to 144 atoms): 422 to 620 s each on 32 vCPUs (AMD EPYC, Intel Xeon).", "r²SCAN+rVV10 relaxation, with the learned potential PET-MAD choosing the steps, 3 runs (111 to 138 atoms): 76 to 565 s each on 16 vCPUs (AMD EPYC, Intel Xeon).", "r²SCAN+rVV10 single point, with a search for lower electronic states, 2 runs (111 to 138 atoms): 1,085 to 1,160 s each on 16 vCPUs (AMD EPYC).", "r²SCAN+rVV10 search for a saddle in the DFT code, with the learned potential PET-MAD choosing the steps, 3 runs (117 to 144 atoms): 1,039 to 1,880 s each on 32 vCPUs (AMD EPYC).", "rev-vdW-DF2 single point, with a search for lower electronic states, 3 runs (111 to 144 atoms): 456 to 881 s each on 16 vCPUs (AMD EPYC).", "optB88-vdW single point, with a search for lower electronic states, 3 runs (111 to 144 atoms): 481 to 749 s each on 16 vCPUs (AMD EPYC, Intel Xeon).", "rev-vdW-DF2 single point of a molecule in the DFT code, with a search for lower electronic states (6 atoms): 35 s on 8 vCPUs (AMD EPYC).", "optB88-vdW single point of a molecule in the DFT code, with a search for lower electronic states (6 atoms): 52 s on 8 vCPUs (AMD EPYC).", "rev-vdW-DF2 single point, with a search for lower electronic states, 7 runs (117 to 144 atoms): 249 to 746 s each on 32 vCPUs (AMD EPYC, Intel Xeon).", "optB88-vdW single point, with a search for lower electronic states, 7 runs (117 to 144 atoms): 243 to 588 s each on 32 vCPUs (AMD EPYC, Intel Xeon)."]}